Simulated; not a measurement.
{"formula": "C16H22ORu", "space_group": "P-1", "property": "refractive index and optical absorption", "method": {"name": "r²SCAN+rVV10 by independent particles, moved to HSE06's gap, without excitons, local fields, phonons or spin–orbit coupling", "program": "dft", "known_error": "In our tests on three crystals of molecules or rare-gas atoms the refractive index was 6 to 9% too high, partly because their relaxed cells are denser than the measured ones."}, "notes": ["If this gap lies between the filled and the empty d levels of Ru, excitations within that shell can absorb light far below it.", "The onsets rest on HSE06's gap, which is too narrow in such crystals, and leave out excitons, which lower a real edge and so take back much of that error, or reverse it. In our two tests, that gap lay 0.3 and 0.4 eV above the measured edge of absorption.", "Coordinates of k are in the reciprocal axes of the conventional cell.", "The remaining notes are on the crystal's structure and ground state.", "In a crystal of molecules, the gap in r²SCAN+rVV10 was typically 35 to 45% narrower than by G₀W₀ in our tests."], "values": {"refractive_index_at_long_wavelengths": 1.83, "electronic_permittivity": 3.35, "refractive_index_at_589_nm": 1.87, "refractive_index_at_589_nm_by_polarisation": {"at 52° from a": 1.8, "at 35° from b": 1.89, "at 43° from c": 1.92}, "birefringence_at_long_wavelengths": 0.101, "birefringence_at_589_nm": 0.118, "abbe_number": 29, "onset_of_direct_absorption_at_1_per_μm_eV": 4.51, "onset_above_band_gap_eV": 0.0, "onset_of_direct_absorption_at_10_per_μm_eV": 4.7, "direct_absorption_at_589_nm_per_μm": 0, "efficiency_of_an_ideal_solar_cell_0.5_μm_thick_by_direct_absorption_percent": 0.0}, "structure": {"cell": {"a": 7.254, "b": 8.39, "c": 11.68, "alpha": 99.8, "beta": 100.08, "gamma": 108.7}, "sites": [["Ru", "2i", 0.1558, 0.1937, 0.2341], ["H", "2i", 0.0281, 0.2262, 0.0013], ["H", "2i", 0.0276, 0.1504, 0.784], ["H", "2i", 0.0672, 0.3672, 0.5069], ["H", "2i", 0.0723, 0.5701, 0.6654], ["H", "2i", 0.0395, 0.1969, 0.5796], ["H", "2i", 0.1113, 0.4519, 0.7717], ["H", "2i", 0.139, 0.6903, 0.1428], ["H", "2i", 0.2056, 0.7813, 0.8737], ["H", "2i", 0.2249, 0.0888, 0.8614], ["H", "2i", 0.2379, 0.7788, 0.6008], ["H", "2i", 0.2346, 0.6919, 0.3683], ["H", "2i", 0.2461, 0.9597, 0.3461], ["H", "2i", 0.2506, 0.5121, 0.005], ["H", "2i", 0.2801, 0.324, 0.5713], ["H", "2i", 0.3519, 1.003, 0.6176], ["H", "2i", 0.3716, 0.917, 0.7446], ["H", "2i", 0.3566, 0.4741, 0.4251], ["H", "2i", 0.3977, 0.7483, 0.2047], ["H", "2i", 0.4114, 0.1706, 0.4407], ["H", "2i", 0.419, 0.4147, 0.8449], ["H", "2i", 0.4342, 0.6145, 0.6938], ["H", "2i", 0.4783, 0.3636, 0.0807], ["C", "2i", 0.0224, 0.5285, 0.742], ["C", "2i", 0.0551, 0.684, 0.8408], ["C", "2i", 0.0901, 0.0494, 0.7893], ["C", "2i", 0.0863, 0.9385, 0.6797], ["C", "2i", 0.0785, 0.3233, 0.0855], ["C", "2i", 0.099, 0.1378, 0.4077], ["C", "2i", 0.123, 0.2642, 0.5219], ["C", "2i", 0.2016, 0.581, 0.2929], ["C", "2i", 0.2522, 0.6422, 0.1824], ["C", "2i", 0.2703, 0.905, 0.6602], ["C", "2i", 0.2568, 0.4871, 0.0943], ["C", "2i", 0.2655, 0.0948, 0.3794], ["C", "2i", 0.2675, 0.0831, 0.1273], ["C", "2i", 0.3217, 0.4698, 0.3299], ["C", "2i", 0.4422, 0.4166, 0.2612], ["C", "2i", 0.454, 0.4637, 0.1429], ["O", "2i", 0.3424, 0.0122, 0.0677]], "relaxed_in": "r²SCAN+rVV10", "starting_structure": "a measured one from the Crystallography Open Database"}, "ground_state": {"method": "r²SCAN+rVV10", "program": "dft", "energy_above_hull_meV_per_atom": 144, "magnetic_order": "none"}, "notes_on_the_results": {"notes": ["Every transition is moved up by 0.87 eV, which makes the least direct gap 4.51 eV, as in HSE06. That is also its band gap.", "The transition across r²SCAN+rVV10's least direct gap, at the zone-boundary point k = (0.5, −0.5, 0), is weak: its Kane energy 2|p|²/m is 0.66 eV, as a mean over polarisations. The first transition at that point whose mean Kane energy is 1 eV or more lies 1.50 eV higher.", "Some polarisation reaches 1 per μm at 4.51 eV, and at 4.76 eV all of them do, a spread of 0.25 eV. The first polarisation lies at 27° from b and the last at 27° from a, 89° apart.", "Up to 12 eV, the mean ε₂, smoothed by 0.1 eV, has peaks of 1.4 at 4.9 eV and 4.8 at 6.6 eV.", "The remaining notes are on the crystal's structure and ground state.", "Its volume ends 7% smaller than in the measured structure from which it began. The calculation leaves out thermal and zero-point expansion."]}, "run_times": {"this_property": ["HSE06 single point with band energies (80 atoms, 12 k-points, bands at 6 k-points): 29 s on 32 vCPUs (AMD EPYC).", "r²SCAN+rVV10 single point with independent-particle optics (80 atoms, 36 k-points, 289 bands, k·p interpolation between the k-points): 66 s on 16 vCPUs (AMD EPYC).", "r²SCAN+rVV10 single point with independent-particle optics (80 atoms, 36 k-points, 1 k-point for the optics, 123 empty bands): 39 s on 16 vCPUs (AMD EPYC).", "Together these used 43 vCPU-minutes."]}}